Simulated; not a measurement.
{"formula": "RbMoO3(IO3)", "space_group": "Pna2_1", "property": "point defect", "of": {"defect": "C on O's site", "site": ["O", "4a", 0.0611, 0.5183, 0.9744]}, "method": {"name": "r²SCAN supercell at one k-point, searched from several starting structures in PBEsol, relaxed in VASP, given its energies by single points in our DFT code, corrected for its size, and set against HSE06's band edges", "program": "VASP 6.6.1 for the supercells' structures, with our DFT code for their energies, our DFT code for the band edges and the permittivity, and pydefect 0.10.1 for the correction", "known_error": "Twenty-four acceptors' levels were 0.26 eV from measured ones on average, and mostly too deep; formation energies were 0.5 eV off for Schottky and Frenkel pairs, nearly all in halides, and a like calculation of neutral oxygen vacancies was 0.8 eV off. All those tests but the oxygen vacancies' had VASP's energies for the supercells, and not our DFT code's. The cells weren't relaxed again in our DFT code, which would usually change the energies only slightly. A capture's relaxation and emission peak are more sensitive to that."}, "notes": ["No charge more positive than +4 was calculated, though it may reach one, so a level may be missing, and the formation energy too high. Only the nearest neighbours are listed, so longer bonds may be left out. In such a compound of Mo, HSE06's gap may be too wide as well as too narrow, and the levels' depths err with it. The edges' error also passes into the formation energies of charged states, and of those with a shallow or localised carrier.", "The remaining notes are on the crystal's structure and ground state.", "The gap in r²SCAN is typically 20 to 30% too narrow, by our tests."], "caution": "Some of these results are doubtful; see the notes after them.", "values": {"host_band_gap_eV": 3.76, "stable_charges": null, "transition_levels": [{"charges": "+4/+2", "above_valence_band_eV": null, "below_conduction_band_eV": null}, {"charges": "+2/0", "above_valence_band_eV": 2.85, "below_conduction_band_eV": 0.9}], "formation_energy_with_fermi_level_at_valence_band_top_eV": {"+4": -0.27, "+3": null, "+2": 4.27, "+1": 7.2, "0": 9.98}, "formation_energy_with_fermi_level_in_mid_gap_eV": null, "growth_for_these_energies": {"chemical_potentials_from_elements_at_0_K_eV": {"C": -4.05, "O": -0.02}, "in_equilibrium_with": ["I₂ gas at 1000 K and 1 bar", "solid Rb₂Mo₃O₁₀ from the Materials Project", "solid CO₂ from the Materials Project", "solid RbIO₃ from the Materials Project"]}}, "structure": {"cell": {"a": 7.744, "b": 10.315, "c": 7.38}, "sites": [["Rb", "4a", 0.0198, 0.1193, 0], ["Mo", "4a", 0.0073, 0.4697, 0.2326], ["I", "4a", 0.2219, 0.7407, 0.0678], ["O", "4a", 0.0611, 0.5183, 0.9744], ["O", "4a", 0.0717, 0.1556, 0.5623], ["O", "4a", 0.1319, 0.6516, 0.6687], ["O", "4a", 0.1359, 0.6596, 0.2705], ["O", "4a", 0.2016, 0.3916, 0.2653], ["O", "4a", 0.2193, 0.39, 0.684]], "relaxed_in": "r²SCAN", "starting_structure": "a measured one from the Crystallography Open Database"}, "ground_state": {"method": "r²SCAN", "program": "our DFT code", "energy_above_hull_meV_per_atom": 0, "magnetic_order": "none"}, "notes_on_the_results": {"notes": ["Charges from +4 to −2 were calculated, in a supercell of 72 atoms whose images lie 10.7 Å apart. There, at one mean-value k-point, away from Γ, VASP relaxed 24 defect structures with PBEsol, and then, with r²SCAN, the best at each charge that the defect held. A relaxation stops, often at its first step in the second functional, once it is predicted to gain under 4 meV more in the first or 8 meV in the second, and that gain is counted. One that runs out of steps may have up to 50 meV left. The size correction (after Kumagai and Oba) uses a static permittivity of 9 to 22 by axis. Of three sites it is on the one that is lowest at a charge of −2, by 0.19 and 0.27 eV in PBEsol. Its other charges were started only there, and on another site its levels may differ. Of the six sites that O has, only three were calculated.", "Aligned by the mean electrostatic potential, HSE06's valence-band top lies 0.61 eV below r²SCAN's, and its conduction-band bottom 0.32 eV above r²SCAN's, whose gap is 2.83 eV with the supercell's settings. These values leave out spin–orbit coupling, which hardly changes the ground state's gap. Unless it is said below, a deep level stays put while those edges move, so its depth changes by that edge's shift.", "The formation energies and levels are from single points in our DFT code with r²SCAN, at the same k-point, on the structures that VASP relaxed: the perfect cell's and the defect's at charges of +4, +3, +2, +1, 0, −1 and −2. The elements' energies are our DFT code's too, as the chemical potentials are. The structures, the spins, the orbitals that decide which states count and the relaxation that follows a capture are VASP's. So are r²SCAN's own gap and band edges above, and the energy by which the perfect crystal traps a carrier, which therefore compares only roughly with the energies here.", "A charge between +4 and +2 may be stable too. The level (+2/0) takes more than one electron at once, but there the charge +1 lies 0.07 eV higher, so near that a negative U isn't shown.", "At a charge of −2, it has 2 Mo at 1.92 to 2.02 Å and 1 I at 2.12 Å, where O had 2 Mo at 1.87 to 2.01 Å, and lies 0.4 Å off the site. At a charge of 0, it has 1 O at 1.34 Å, where O had 2 Mo at 1.87 to 2.01 Å (of which 2 Mo are now 2.08 to 2.24 Å away), and lies 0.6 Å off the site, and 2 O atoms have moved 0.9 Å off their sites. At a charge of +2, it has 1 O at 1.23 Å, where O had 2 Mo at 1.87 to 2.01 Å (of which 2 Mo are now 2.10 to 2.23 Å away), and lies 1.0 Å off the site, and one Mo atom has moved 0.8 Å off its site. At a charge of +4, it has 3 O at 1.38 Å and 1 Mo at 2.06 Å, where O had 2 Mo at 1.87 to 2.01 Å (of which 1 Mo is now 2.96 Å away), and lies 1.7 Å off the site, and 2 O atoms have moved 1.0 to 1.1 Å towards the defect's site.", "By these energies the crystal can't form from I₂ and O₂ at 1000 K and 1 bar (−1.06 eV for I and −1.10 eV for O), so the growth that needs the least of those gases is taken, whether or not it is the best.", "At a charge of −2, but for the move of the conduction-band bottom to HSE06's, electrons are bound hardly more deeply than in the perfect crystal, if at all, and may lie on the host. So that charge isn't counted. Whether a charge more negative than 0 is stable isn't known, since that turns on an energy that this method can't give.", "These numbers aren't settled, and are only for information. With the Fermi level at the valence-band top, the formation energy came out at 13.32 eV at a charge of −1 and 16.27 eV at −2. Counted from the valence-band top, the runs put the level (0/−2) at 3.15 eV.", "With the Fermi level near enough to the valence-band top its energy is below zero, so it would form until it had pushed the Fermi level back.", "At some charges this defect may be lower with a carrier that traps itself beside it, since such a trap wasn't sought at every charge. So the values that this is likeliest to change aren't given, and the others are for the structures that were found."]}, "run_times": {"this_property": ["Our DFT code, r²SCAN single point (36 atoms, 3×3×3 k-mesh): 49 s on 4 vCPUs (Intel Xeon).", "Our DFT code, HSE06 single point with band energies (36 atoms, 3×3×3 k-mesh, bands at 2 k-points): 3.5 min on 32 vCPUs (Intel Xeon).", "Our DFT code, r²SCAN single point with band energies (36 atoms, 32 k-points, bands at 4 k-points): 21 s on 16 vCPUs (Intel Xeon).", "Our DFT code, r²SCAN DFPT Γ-point phonons, permittivity and Born charges with their ground state (36 atoms, 36 k-points, further k-points of its own for the field's response): 7.3 min on 16 vCPUs (Intel Xeon).", "pydefect, finite-size charge corrections, 29 runs: 2 s each on 4 vCPUs, summing to 58 s.", "Our DFT code, r²SCAN single point, 8 runs (72 atoms, 1 k-point): from 24 s (charged cell) to 61 s (spin-polarised, charged cell) on 4 vCPUs (Intel Xeon), summing to 5.1 min.", "Its runs, timed or not, include those on the perfect crystal, and any on an element, but not those behind its hull of competing phases."]}}